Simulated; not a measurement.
{"formula": "Sr3NiPtO6", "space_group": "R-3c", "property": "band gap and magnetic moments under pressure", "method": {"name": "r²SCAN+U (U = 2.4 eV on Ni), from cells of slightly less and more volume with the shape and atoms relaxed, at 0 K", "program": "dft", "known_error": "In our tests of r²SCAN on nine mostly stiff crystals without moments, the gap's dE/d ln V was on average 1.0 eV from the measured one and its dE/dP 7 meV per GPa, though a soft crystal's error per GPa can be many times that, and those tests say nothing of a magnet's slopes."}, "notes": ["The slopes leave out spin–orbit coupling, which can change them.", "The remaining notes are on the crystal's structure and ground state.", "In our tests on oxides of divalent Mn or Ni, the gap in r²SCAN with a U was mostly too narrow, by up to 1.8 eV.", "With spin–orbit coupling a gap in r²SCAN+U is usually too narrow, so it needn't be nearer the real one than the gap without.", "r²SCAN+U can choose the wrong magnetic order, or give one to a crystal that really has none."], "caution": "The crystal's structure or ground state is in some doubt; see the notes after the results.", "values": {"gap_slope_with_pressure_meV_per_GPa": 14.2, "gap_slope_with_log_volume_eV": -1.72, "least_direct_gap_slope_with_log_volume_eV": -2.06, "log_moment_slope_with_log_volume": -0.01, "hydrostatic_bulk_modulus_GPa": 121}, "structure": {"cell": {"a": 9.589, "c": 11.201}, "sites": [["Sr", "18e", 0.3649, 0, 0.25], ["Ni", "6a", 0, 0, 0.25], ["Pt", "6b", 0, 0, 0], ["O", "36f", 0.0257, 0.1744, 0.3852]], "relaxed_in": "r²SCAN+U (U = 2.4 eV on Ni)", "starting_structure": "a calculated one from the Materials Project"}, "ground_state": {"method": "r²SCAN+U", "program": "dft", "energy_above_hull_meV_per_atom": 0, "band_gap_eV": 2.84, "band_gap_with_spin_orbit_eV": 2.72, "magnetic_order": "ferromagnetic", "kind_of_order_is_decided_in_this_method": false}, "notes_on_the_results": {"notes": ["With 2% less and more volume (steps of 0.02 in ln V), and the shape and atoms relaxed, in the same magnetic order, the pressure changes by +2.54 and −2.31 GPa, which is a bulk modulus of 121 GPa. Each 1% of volume changes a by 0.36% and c by 0.28%.", "The r²SCAN+U gap changes by +34 meV when squeezed and by −34 meV when stretched, so dE/d ln V is −1.72 eV and dE/dP is 14.2 meV per GPa.", "The least direct gap changes by +41 meV when squeezed and by −41 meV when stretched, so its dE/d ln V is −2.06 eV and its dE/dP is 17.0 meV per GPa.", "The integral of the spin density's size, which is 0.19 μB per atom, changes by +0.03% when squeezed and by −0.02% when stretched, so d ln m/d ln V is −0.01. The net moment doesn't change.", "The remaining notes are on the crystal's structure and ground state.", "The magnetic order is undecided, since the lowest states are too close to rank with confidence.", "The gap depends on the order: in r²SCAN+U and on the same k-points, another state, with opposed spins and no net moment, has a gap that is 0.13 eV wider."]}, "run_times": {"this_property": ["r²SCAN+U relaxation in a fixed cell, 5 runs (22 atoms, 128 k-points, spin-polarised): from 16 s (1 step) to 28 s (3 steps) on 16 vCPUs (AMD EPYC), summing to 1.8 min.", "r²SCAN+U single point with band energies, 3 runs (22 atoms, 128 k-points, bands at 27 k-points, spin-polarised): 16 to 17 s each on 16 vCPUs (AMD EPYC), summing to 49 s.", "Together these used 42 vCPU-minutes."]}}